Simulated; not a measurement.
{"material": "monolayer MoS₂ on PtTe", "family": "contacts to monolayer semiconductors", "design": {"channel": "MoS2", "contact": "PtTe", "face": null}, "system": "monolayer MoS₂ on PtTe", "channel": "MoS₂", "contact": "PtTe", "contact_structure": "rhombohedral", "contact_face": "(0001)", "method": "One unstrained sheet on a slab of the contact, relaxed in r²SCAN+rVV10 by our DFT code, with 0.1 eV of Gaussian smearing, from a structure that the learned potential PET-MAD had chosen and relaxed. The free sheet's HSE06 band edges, with spin–orbit shifts from r²SCAN in VASP, are placed by the electrostatic potential at the sheet's innermost atoms. The values are the cells' weighted mean.", "check_against_measurements": {"summary": "Against published spectra of 18 monolayers on clean conductors (such as those of Bruix et al.), hole barriers were 0.20 eV off (root mean square, and 0.64 at worst), and the change from one channel to another 0.13 eV off, while three monolayer transistors' electron barriers (Xing et al. and Liu et al.) were 0.16 to 0.63 eV under the calculated ones. The change from one contact to another is much less sure: in those spectra it was 0.23 eV off, no better than predicting no change (0.20), and in devices, mostly of thicker flakes that were calculated as one sheet, it was 0.34 eV off against 0.42, a gain that rests on one laboratory's series, with only 5 of 14 large calculated changes measured at half their size or more. One more measured contact gave no result, as its relaxation didn't settle. A later comparison, with one spectrum each of MoSSe, WSSe, PtTe₂, phosphorene, arsenene and PbI₂ (such as that of Sakano et al.), was worse: their hole barriers were 0.38 eV off (0.73 for phosphorene), and a change of channel 0.41 eV, against 0.73 for predicting none. Beyond those, only the dichalcogenides of Mo and W, PtSe₂, InSe and GaSe were compared. The other properties, the metallic compounds and most of the other contacts weren't.", "properties": {"electron barrier": {"bar": "missed, with an error of 0.23 eV in a change of contact in spectra, against 0.20 for predicting no change, though it met the bar in devices and, over all the spectra, for a change of channel", "least_change_taken_as_resolved": "0.45 eV"}, "hole barrier": {"bar": "missed, with an error of 0.23 eV in a change of contact in spectra, against 0.20 for predicting no change, though it met the bar in devices and, over all the spectra, for a change of channel", "least_change_taken_as_resolved": "0.45 eV"}}, "failed": {"a barrier's change between two contacts, against spectra": "an error in a change of 0.23 eV, against a bar of 0.40 and 0.20 for predicting no change, though it beat that against devices"}}, "limits": "This is an ideal, clean and static contact to an undoped sheet, unlike a metal that is evaporated straight onto one. The free sheet's edges are moved rigidly, which leaves out the contact's screening of the gap and the mixing of their states. Barriers read from transistors can be far lower. Only pure Fe, Co and Ni have spin, and no charge density wave is looked for, though a contact's free top layer can relax into one. The sheet can shift one thin slab's work function by up to about 0.3 eV.", "definitions": "The electron barrier is the sheet's conduction edge less the Fermi level, and the hole barrier the Fermi level less its valence edge. The spacing is between the two facing planes of atoms. The work of separation parts the two without letting either relax.", "free_sheet": {"structure": "2H", "lattice_A": [3.172, 3.172], "ionisation_energy_eV": 6.305, "electron_affinity_eV": 4.228}, "values": {"electron_barrier_eV": 0.744, "hole_barrier_eV": 1.334, "work_function_of_slab_underside_eV": 4.783, "vacuum_level_change_on_adding_sheet_eV": 0.196, "rigid_work_of_separation_J_per_m2": 0.34, "spacing_between_outer_planes_A": 3.354}, "cells": [{"contact_thickness": "2 layers", "contact_strains": [0.0076, 0.0076], "area_A2": 165.59, "weight": 0.832, "values": {"electron_barrier_eV": 0.761, "hole_barrier_eV": 1.316, "work_function_of_slab_underside_eV": 4.809, "vacuum_level_change_on_adding_sheet_eV": 0.188, "rigid_work_of_separation_J_per_m2": 0.339, "spacing_between_outer_planes_A": 3.345}, "largest_force_eV_per_A": 0.01, "structure_from_learned_potential": {"cell_A": [[-1.586, -13.736, 0.0], [11.103, -8.242, 0.0], [0.0, 0.0, 31.29]], "symbols": ["Mo", "S", "S", "Mo", "S", "S", "Mo", "S", "S", "Mo", "S", "S", "Mo", "S", "S", "Mo", "S", "S", "Mo", "S", "S", "Mo", "S", "S", "Mo", "S", "S", "Mo", "S", "S", "Mo", "S", "S", "Mo", "S", "S", "Mo", "S", "S", "Mo", "S", "S", "Mo", "S", "S", "Mo", "S", "S", "Mo", "S", "S", "Mo", "S", "S", "Mo", "S", "S", "Te", "Te", "Te", "Te", "Te", "Te", "Te", "Te", "Te", "Te", "Te", "Te", "Pt", "Pt", "Pt", "Pt", "Pt", "Pt", "Pt", "Pt", "Pt", "Pt", "Pt", "Pt", "Pt", "Pt", "Pt", "Pt", "Pt", "Pt", "Pt", "Pt", "Pt", "Pt", "Pt", "Pt", "Te", "Te", "Te", "Te", "Te", "Te", "Te", "Te", "Te", "Te", "Te", "Te", "Te", "Te", "Te", "Te", "Te", "Te", "Te", "Te", "Te", "Te", "Te", "Te", "Pt", "Pt", "Pt", "Pt", "Pt", "Pt", "Pt", "Pt", "Pt", "Pt", "Pt", "Pt", "Pt", "Pt", "Pt", "Pt", "Pt", "Pt", "Pt", "Pt", "Pt", "Pt", "Pt", "Pt", "Te", "Te", "Te", "Te", "Te", "Te", "Te", "Te", "Te", "Te", "Te", "Te"], "positions_A": [[3.968, -27.957, 22.665], [3.959, -26.118, 24.214], [3.977, -26.132, 21.101], [2.383, -25.203, 22.646], [2.399, -23.377, 24.214], [2.363, -23.358, 21.102], [0.796, -22.45, 22.688], [0.815, -20.621, 24.253], [0.766, -20.614, 21.145], [8.729, -30.697, 22.724], [8.725, -28.865, 24.29], [8.726, -28.866, 21.186], [7.138, -27.955, 22.722], [7.126, -26.101, 24.252], [7.146, -26.149, 21.145], [5.551, -25.208, 22.663], [5.551, -23.363, 24.202], [5.552, -23.386, 21.088], [3.967, -22.454, 22.64], [3.974, -20.627, 24.202], [3.956, -20.614, 21.088], [2.378, -19.705, 22.663], [2.384, -17.87, 24.214], [2.366, -17.878, 21.1], [0.789, -16.959, 22.664], [0.797, -15.118, 24.203], [0.786, -15.136, 21.089], [10.309, -27.948, 22.722], [10.316, -26.096, 24.252], [10.292, -26.139, 21.146], [8.72, -25.205, 22.686], [8.72, -23.353, 24.214], [8.724, -23.392, 21.102], [7.138, -22.457, 22.64], [7.132, -20.631, 24.203], [7.155, -20.618, 21.089], [5.555, -19.71, 22.641], [5.538, -17.89, 24.214], [5.575, -17.868, 21.103], [3.966, -16.964, 22.646], [3.955, -15.134, 24.203], [3.98, -15.134, 21.089], [2.381, -14.214, 22.636], [2.39, -12.39, 24.204], [2.379, -12.368, 21.09], [0.8, -11.463, 22.666], [0.812, -9.65, 24.255], [0.787, -9.607, 21.149], [10.31, -22.454, 22.647], [10.315, -20.632, 24.216], [10.319, -20.608, 21.103], [8.73, -19.709, 22.666], [8.716, -17.896, 24.255], [8.75, -17.857, 21.148], [7.143, -16.966, 22.689], [7.117, -15.136, 24.254], [7.168, -15.137, 21.148], [0.006, -0.005, 17.712], [-0.786, -6.867, 17.681], [1.614, -3.656, 17.696], [0.795, -10.553, 17.696], [3.197, -7.336, 17.702], [5.562, -4.117, 17.713], [2.385, -14.195, 17.705], [4.761, -10.986, 17.713], [7.144, -7.783, 17.714], [6.334, -14.636, 17.697], [8.73, -11.426, 17.702], [7.919, -18.324, 17.701], [9.257, -6.879, 16.486], [8.458, -13.724, 16.49], [-0.251, -2.291, 16.485], [-1.06, -9.17, 16.49], [1.342, -5.954, 16.49], [3.722, -2.745, 16.476], [0.529, -12.838, 16.476], [2.909, -9.623, 16.485], [5.302, -6.406, 16.486], [4.488, -13.268, 16.477], [6.87, -10.068, 16.486], [6.081, -16.935, 16.485], [1.859, -1.385, 14.994], [1.056, -8.246, 15.01], [3.449, -5.038, 15.002], [2.636, -11.906, 14.995], [5.021, -8.696, 15.007], [7.412, -5.493, 15.006], [4.239, -15.56, 14.995], [6.608, -12.356, 15.003], [8.99, -9.166, 15.006], [8.199, -16.021, 15.01], [-0.52, -4.584, 15.009], [-1.322, -11.456, 15.003], [0.003, -0.01, 13.773], [-0.788, -6.87, 13.776], [1.593, -3.674, 13.769], [0.788, -10.53, 13.769], [3.171, -7.327, 13.775], [5.564, -4.119, 13.773], [2.384, -14.196, 13.763], [4.756, -10.985, 13.773], [7.142, -7.785, 13.778], [6.356, -14.646, 13.77], [8.731, -11.454, 13.775], [7.939, -18.311, 13.775], [9.252, -6.868, 10.936], [8.46, -13.736, 10.936], [-0.264, -2.289, 10.936], [-1.057, -9.158, 10.936], [1.322, -5.952, 10.936], [3.701, -2.747, 10.936], [0.529, -12.821, 10.936], [2.908, -9.616, 10.936], [5.287, -6.41, 10.936], [4.494, -13.279, 10.936], [6.873, -10.073, 10.936], [6.08, -16.942, 10.936], [5.816, -19.231, 9.697], [6.609, -12.363, 9.697], [8.988, -9.158, 9.697], [8.195, -16.026, 9.697], [-0.529, -4.579, 9.697], [1.85, -1.374, 9.697], [-1.322, -11.447, 9.697], [1.057, -8.242, 9.697], [3.437, -5.037, 9.697], [2.644, -11.905, 9.697], [5.023, -8.7, 9.697], [4.23, -15.568, 9.697], [0.0, 0.0, 8.213], [-0.793, -6.868, 8.213], [1.586, -3.663, 8.213], [0.793, -10.531, 8.213], [3.172, -7.326, 8.213], [5.552, -4.121, 8.213], [2.379, -14.194, 8.213], [4.758, -10.989, 8.213], [7.138, -7.784, 8.213], [6.345, -14.652, 8.213], [8.724, -11.447, 8.213], [7.931, -18.315, 8.213], [9.252, -6.868, 7.0], [8.46, -13.736, 7.0], [-0.264, -2.289, 7.0], [-1.057, -9.158, 7.0], [1.322, -5.952, 7.0], [3.701, -2.747, 7.0], [0.529, -12.821, 7.0], [2.908, -9.616, 7.0], [5.287, -6.41, 7.0], [4.494, -13.279, 7.0], [6.873, -10.073, 7.0], [6.08, -16.942, 7.0]]}, "structure_after_dft": {"cell_A": [[-1.586, -13.736, 0.0], [11.103, -8.242, 0.0], [0.0, 0.0, 31.29]], "symbols": ["Mo", "S", "S", "Mo", "S", "S", "Mo", "S", "S", "Mo", "S", "S", "Mo", "S", "S", "Mo", "S", "S", "Mo", "S", "S", "Mo", "S", "S", "Mo", "S", "S", "Mo", "S", "S", "Mo", "S", "S", "Mo", "S", "S", "Mo", "S", "S", "Mo", "S", "S", "Mo", "S", "S", "Mo", "S", "S", "Mo", "S", "S", "Mo", "S", "S", "Mo", "S", "S", "Te", "Te", "Te", "Te", "Te", "Te", "Te", "Te", "Te", "Te", "Te", "Te", "Pt", "Pt", "Pt", "Pt", "Pt", "Pt", "Pt", "Pt", "Pt", "Pt", "Pt", "Pt", "Pt", "Pt", "Pt", "Pt", "Pt", "Pt", "Pt", "Pt", "Pt", "Pt", "Pt", "Pt", "Te", "Te", "Te", "Te", "Te", "Te", "Te", "Te", "Te", "Te", "Te", "Te", "Te", "Te", "Te", "Te", "Te", "Te", "Te", "Te", "Te", "Te", "Te", "Te", "Pt", "Pt", "Pt", "Pt", "Pt", "Pt", "Pt", "Pt", "Pt", "Pt", "Pt", "Pt", "Pt", "Pt", "Pt", "Pt", "Pt", "Pt", "Pt", "Pt", "Pt", "Pt", "Pt", "Pt", "Te", "Te", "Te", "Te", "Te", "Te", "Te", "Te", "Te", "Te", "Te", "Te"], "positions_A": [[3.97, -27.955, 22.57], [3.958, -26.119, 24.12], [3.982, -26.127, 21.005], [2.386, -25.201, 22.552], [2.402, -23.38, 24.125], [2.365, -23.353, 21.011], [0.799, -22.448, 22.606], [0.82, -20.62, 24.171], [0.764, -20.613, 21.063], [8.731, -30.694, 22.648], [8.726, -28.864, 24.213], [8.727, -28.865, 21.11], [7.14, -27.953, 22.645], [7.128, -26.097, 24.169], [7.148, -26.15, 21.061], [5.554, -25.205, 22.577], [5.554, -23.362, 24.115], [5.554, -23.383, 20.999], [3.969, -22.452, 22.555], [3.976, -20.625, 24.116], [3.956, -20.615, 21.0], [2.379, -19.704, 22.579], [2.386, -17.864, 24.12], [2.366, -17.882, 21.006], [0.79, -16.957, 22.571], [0.801, -15.114, 24.103], [0.785, -15.138, 20.986], [10.309, -27.946, 22.647], [10.32, -26.088, 24.167], [10.29, -26.143, 21.058], [8.721, -25.202, 22.603], [8.727, -23.348, 24.123], [8.722, -23.392, 21.009], [7.14, -22.454, 22.554], [7.134, -20.628, 24.115], [7.153, -20.615, 21.0], [5.555, -19.708, 22.555], [5.536, -17.886, 24.124], [5.577, -17.869, 21.01], [3.967, -16.962, 22.551], [3.954, -15.13, 24.103], [3.983, -15.133, 20.986], [2.382, -14.212, 22.535], [2.393, -12.392, 24.104], [2.379, -12.364, 20.987], [0.801, -11.46, 22.573], [0.816, -9.654, 24.169], [0.786, -9.6, 21.06], [10.312, -22.451, 22.551], [10.32, -20.631, 24.121], [10.316, -20.604, 21.007], [8.731, -19.705, 22.579], [8.716, -17.896, 24.171], [8.752, -17.853, 21.063], [7.144, -16.964, 22.604], [7.113, -15.135, 24.166], [7.174, -15.136, 21.058], [0.001, -0.012, 17.694], [-0.792, -6.867, 17.64], [1.617, -3.65, 17.674], [0.79, -10.564, 17.672], [3.2, -7.336, 17.675], [5.561, -4.115, 17.694], [2.38, -14.196, 17.693], [4.75, -10.986, 17.694], [7.139, -7.785, 17.706], [6.319, -14.632, 17.674], [8.72, -11.42, 17.677], [7.91, -18.333, 17.675], [9.252, -6.887, 16.469], [8.448, -13.721, 16.478], [-0.256, -2.296, 16.469], [-1.063, -9.175, 16.478], [1.342, -5.95, 16.478], [3.723, -2.741, 16.459], [0.524, -12.844, 16.46], [2.9, -9.62, 16.469], [5.305, -6.402, 16.469], [4.478, -13.264, 16.46], [6.859, -10.064, 16.469], [6.082, -16.931, 16.469], [1.855, -1.389, 15.001], [1.05, -8.24, 15.017], [3.448, -5.035, 15.01], [2.629, -11.902, 15.001], [5.013, -8.691, 15.012], [7.416, -5.49, 15.012], [4.241, -15.557, 15.001], [6.602, -12.355, 15.01], [8.987, -9.172, 15.012], [8.203, -16.019, 15.016], [-0.526, -4.589, 15.016], [-1.324, -11.457, 15.01], [-0.001, -0.01, 13.778], [-0.792, -6.869, 13.76], [1.586, -3.678, 13.769], [0.782, -10.524, 13.769], [3.163, -7.323, 13.774], [5.562, -4.118, 13.778], [2.38, -14.195, 13.771], [4.751, -10.983, 13.778], [7.139, -7.784, 13.788], [6.358, -14.646, 13.769], [8.727, -11.459, 13.774], [7.941, -18.308, 13.774], [9.252, -6.868, 11.036], [8.46, -13.736, 11.036], [-0.264, -2.289, 11.036], [-1.057, -9.158, 11.036], [1.322, -5.952, 11.036], [3.701, -2.747, 11.036], [0.529, -12.821, 11.036], [2.908, -9.616, 11.036], [5.287, -6.41, 11.036], [4.494, -13.279, 11.036], [6.873, -10.073, 11.036], [6.08, -16.942, 11.036], [5.816, -19.231, 9.8], [6.609, -12.363, 9.8], [8.988, -9.158, 9.8], [8.195, -16.026, 9.8], [-0.529, -4.579, 9.8], [1.85, -1.374, 9.8], [-1.322, -11.447, 9.8], [1.057, -8.242, 9.8], [3.437, -5.037, 9.8], [2.644, -11.905, 9.8], [5.023, -8.7, 9.8], [4.23, -15.568, 9.8], [0.0, 0.0, 8.348], [-0.793, -6.868, 8.348], [1.586, -3.663, 8.348], [0.793, -10.531, 8.348], [3.172, -7.326, 8.348], [5.552, -4.121, 8.348], [2.379, -14.194, 8.348], [4.758, -10.989, 8.348], [7.138, -7.784, 8.348], [6.345, -14.652, 8.348], [8.724, -11.447, 8.348], [7.931, -18.315, 8.348], [9.252, -6.868, 7.125], [8.46, -13.736, 7.125], [-0.264, -2.289, 7.125], [-1.057, -9.158, 7.125], [1.322, -5.952, 7.125], [3.701, -2.747, 7.125], [0.529, -12.821, 7.125], [2.908, -9.616, 7.125], [5.287, -6.41, 7.125], [4.494, -13.279, 7.125], [6.873, -10.073, 7.125], [6.08, -16.942, 7.125]]}}, {"contact_thickness": "2 layers", "contact_strains": [-0.0376, -0.0376], "area_A2": 113.3, "weight": 0.168, "values": {"electron_barrier_eV": 0.657, "hole_barrier_eV": 1.421, "work_function_of_slab_underside_eV": 4.656, "vacuum_level_change_on_adding_sheet_eV": 0.237, "rigid_work_of_separation_J_per_m2": 0.343, "spacing_between_outer_planes_A": 3.399}, "largest_force_eV_per_A": 0.008, "structure_from_learned_potential": {"cell_A": [[-3.172, 10.989, 0.0], [-7.931, -8.242, 0.0], [0.0, 0.0, 32.168]], "symbols": ["Mo", "S", "S", "Mo", "S", "S", "Mo", "S", "S", "Mo", "S", "S", "Mo", "S", "S", "Mo", "S", "S", "Mo", "S", "S", "Mo", "S", "S", "Mo", "S", "S", "Mo", "S", "S", "Mo", "S", "S", "Mo", "S", "S", "Mo", "S", "S", "Te", "Te", "Te", "Te", "Te", "Te", "Te", "Te", "Te", "Pt", "Pt", "Pt", "Pt", "Pt", "Pt", "Pt", "Pt", "Pt", "Pt", "Pt", "Pt", "Pt", "Pt", "Pt", "Pt", "Pt", "Pt", "Te", "Te", "Te", "Te", "Te", "Te", "Te", "Te", "Te", "Te", "Te", "Te", "Te", "Te", "Te", "Te", "Te", "Te", "Pt", "Pt", "Pt", "Pt", "Pt", "Pt", "Pt", "Pt", "Pt", "Pt", "Pt", "Pt", "Pt", "Pt", "Pt", "Pt", "Pt", "Pt", "Te", "Te", "Te", "Te", "Te", "Te", "Te", "Te", "Te"], "positions_A": [[-10.497, -0.73, 23.582], [-10.5, 1.102, 25.142], [-10.496, 1.103, 22.031], [-12.083, 2.025, 23.586], [-12.079, 3.857, 25.141], [-12.096, 3.861, 22.029], [-13.674, 4.772, 23.595], [-13.672, 6.607, 25.143], [-13.679, 6.6, 22.032], [-8.913, 2.017, 23.59], [-8.917, 3.856, 25.138], [-8.911, 3.842, 22.024], [-10.498, 4.768, 23.575], [-10.5, 6.595, 25.138], [-10.487, 6.607, 22.026], [-12.084, 7.513, 23.582], [-12.092, 9.34, 25.147], [-12.069, 9.346, 22.036], [-7.329, 4.767, 23.583], [-7.322, 6.598, 25.142], [-7.319, 6.606, 22.032], [-8.907, 7.515, 23.592], [-8.911, 9.339, 25.165], [-8.898, 9.357, 22.061], [-10.496, 10.257, 23.608], [-10.508, 12.094, 25.163], [-10.492, 12.081, 22.058], [-4.158, 4.77, 23.584], [-4.153, 6.601, 25.139], [-4.154, 6.602, 22.023], [-5.737, 7.519, 23.585], [-5.729, 9.345, 25.153], [-5.745, 9.364, 22.044], [-7.323, 10.266, 23.613], [-7.323, 12.102, 25.168], [-7.337, 12.097, 22.064], [-8.917, 13.009, 23.611], [-8.917, 14.853, 25.15], [-8.919, 14.828, 22.04], [-2.121, 7.332, 18.517], [-4.744, 4.586, 18.519], [-1.06, 3.655, 18.529], [-7.394, 1.855, 18.519], [-3.684, 0.902, 18.51], [0.014, -0.006, 18.531], [-6.368, -1.833, 18.514], [-5.816, 8.226, 18.518], [-8.464, 5.503, 18.531], [-9.507, 1.222, 17.15], [-4.226, 6.714, 17.136], [-8.476, -2.451, 17.147], [-6.867, 3.987, 17.152], [-3.168, 3.047, 17.149], [-7.401, -6.11, 17.157], [-5.816, 0.307, 17.158], [-2.097, -0.627, 17.152], [-4.766, -3.356, 17.152], [-2.649, 5.178, 15.592], [-5.288, 2.444, 15.607], [-1.58, 1.515, 15.606], [-7.927, -0.314, 15.605], [-4.224, -1.22, 15.609], [-3.684, 8.847, 15.595], [-6.879, -3.974, 15.605], [-6.347, 6.116, 15.596], [-8.98, 3.361, 15.606], [-2.106, 7.315, 14.227], [-4.769, 4.578, 14.23], [-1.058, 3.651, 14.232], [-7.401, 1.826, 14.24], [-3.701, 0.917, 14.24], [0.011, -0.0, 14.233], [-6.337, -1.838, 14.24], [-5.808, 8.251, 14.232], [-8.461, 5.497, 14.233], [-9.517, 1.221, 11.293], [-4.23, 6.716, 11.293], [-8.46, -2.442, 11.293], [-6.873, 3.968, 11.293], [-3.172, 3.052, 11.293], [-7.402, -6.105, 11.293], [-5.816, 0.305, 11.293], [-2.115, -0.61, 11.293], [-4.758, -3.358, 11.293], [-8.988, 3.358, 9.919], [-3.701, 8.852, 9.919], [-7.931, -0.305, 9.919], [-6.345, 6.105, 9.919], [-2.644, 5.189, 9.919], [-6.873, -3.968, 9.919], [-5.287, 2.442, 9.919], [-1.586, 1.526, 9.919], [-4.23, -1.221, 9.919], [-2.115, 7.326, 8.369], [-4.758, 4.579, 8.369], [-1.057, 3.663, 8.369], [-7.402, 1.832, 8.369], [-3.701, 0.916, 8.369], [0.0, 0.0, 8.369], [-6.345, -1.832, 8.369], [-5.816, 8.242, 8.369], [-8.46, 5.495, 8.369], [-9.517, 1.221, 7.0], [-4.23, 6.716, 7.0], [-8.46, -2.442, 7.0], [-6.873, 3.968, 7.0], [-3.172, 3.052, 7.0], [-7.402, -6.105, 7.0], [-5.816, 0.305, 7.0], [-2.115, -0.61, 7.0], [-4.758, -3.358, 7.0]]}, "structure_after_dft": {"cell_A": [[-3.172, 10.989, 0.0], [-7.931, -8.242, 0.0], [0.0, 0.0, 32.168]], "symbols": ["Mo", "S", "S", "Mo", "S", "S", "Mo", "S", "S", "Mo", "S", "S", "Mo", "S", "S", "Mo", "S", "S", "Mo", "S", "S", "Mo", "S", "S", "Mo", "S", "S", "Mo", "S", "S", "Mo", "S", "S", "Mo", "S", "S", "Mo", "S", "S", "Te", "Te", "Te", "Te", "Te", "Te", "Te", "Te", "Te", "Pt", "Pt", "Pt", "Pt", "Pt", "Pt", "Pt", "Pt", "Pt", "Pt", "Pt", "Pt", "Pt", "Pt", "Pt", "Pt", "Pt", "Pt", "Te", "Te", "Te", "Te", "Te", "Te", "Te", "Te", "Te", "Te", "Te", "Te", "Te", "Te", "Te", "Te", "Te", "Te", "Pt", "Pt", "Pt", "Pt", "Pt", "Pt", "Pt", "Pt", "Pt", "Pt", "Pt", "Pt", "Pt", "Pt", "Pt", "Pt", "Pt", "Pt", "Te", "Te", "Te", "Te", "Te", "Te", "Te", "Te", "Te"], "positions_A": [[-10.493, -0.727, 23.449], [-10.496, 1.104, 25.008], [-10.492, 1.104, 21.892], [-12.078, 2.028, 23.454], [-12.075, 3.86, 25.009], [-12.095, 3.862, 21.895], [-13.672, 4.775, 23.466], [-13.671, 6.61, 25.012], [-13.679, 6.6, 21.896], [-8.91, 2.019, 23.458], [-8.914, 3.858, 25.004], [-8.908, 3.846, 21.888], [-10.496, 4.772, 23.442], [-10.496, 6.597, 25.005], [-10.488, 6.61, 21.89], [-12.082, 7.514, 23.45], [-12.09, 9.339, 25.016], [-12.067, 9.348, 21.901], [-7.327, 4.773, 23.45], [-7.318, 6.602, 25.009], [-7.318, 6.611, 21.894], [-8.905, 7.519, 23.461], [-8.907, 9.34, 25.036], [-8.896, 9.361, 21.93], [-10.492, 10.259, 23.481], [-10.507, 12.096, 25.034], [-10.488, 12.081, 21.927], [-4.157, 4.772, 23.453], [-4.15, 6.604, 25.005], [-4.152, 6.604, 21.886], [-5.734, 7.524, 23.454], [-5.722, 9.348, 25.022], [-5.743, 9.367, 21.911], [-7.32, 10.271, 23.489], [-7.32, 12.106, 25.041], [-7.337, 12.098, 21.936], [-8.916, 13.012, 23.485], [-8.916, 14.857, 25.019], [-8.918, 14.83, 21.906], [-2.13, 7.33, 18.511], [-4.744, 4.593, 18.508], [-1.061, 3.661, 18.518], [-7.401, 1.853, 18.493], [-3.685, 0.906, 18.482], [0.007, -0.01, 18.519], [-6.369, -1.836, 18.489], [-5.814, 8.221, 18.505], [-8.462, 5.499, 18.521], [-9.516, 1.218, 17.163], [-4.227, 6.716, 17.143], [-8.482, -2.446, 17.16], [-6.866, 3.988, 17.166], [-3.17, 3.056, 17.162], [-7.403, -6.109, 17.18], [-5.819, 0.307, 17.168], [-2.101, -0.629, 17.164], [-4.763, -3.359, 17.167], [-2.651, 5.183, 15.595], [-5.29, 2.445, 15.614], [-1.585, 1.519, 15.62], [-7.93, -0.31, 15.612], [-4.229, -1.22, 15.616], [-3.69, 8.85, 15.598], [-6.882, -3.97, 15.62], [-6.349, 6.116, 15.602], [-8.983, 3.362, 15.622], [-2.108, 7.32, 14.249], [-4.771, 4.578, 14.252], [-1.058, 3.653, 14.259], [-7.404, 1.83, 14.262], [-3.702, 0.918, 14.262], [0.008, 0.005, 14.26], [-6.342, -1.837, 14.262], [-5.814, 8.252, 14.253], [-8.466, 5.497, 14.262], [-9.517, 1.221, 11.402], [-4.23, 6.716, 11.402], [-8.46, -2.442, 11.402], [-6.873, 3.968, 11.402], [-3.172, 3.052, 11.402], [-7.402, -6.105, 11.402], [-5.816, 0.305, 11.402], [-2.115, -0.61, 11.402], [-4.758, -3.358, 11.402], [-8.988, 3.358, 10.05], [-3.701, 8.852, 10.05], [-7.931, -0.305, 10.05], [-6.345, 6.105, 10.05], [-2.644, 5.189, 10.05], [-6.873, -3.968, 10.05], [-5.287, 2.442, 10.05], [-1.586, 1.526, 10.05], [-4.23, -1.221, 10.05], [-2.115, 7.326, 8.503], [-4.758, 4.579, 8.503], [-1.057, 3.663, 8.503], [-7.402, 1.832, 8.503], [-3.701, 0.916, 8.503], [0.0, 0.0, 8.503], [-6.345, -1.832, 8.503], [-5.816, 8.242, 8.503], [-8.46, 5.495, 8.503], [-9.517, 1.221, 7.154], [-4.23, 6.716, 7.154], [-8.46, -2.442, 7.154], [-6.873, 3.968, 7.154], [-3.172, 3.052, 7.154], [-7.402, -6.105, 7.154], [-5.816, 0.305, 7.154], [-2.115, -0.61, 7.154], [-4.758, -3.358, 7.154]]}}], "run_times": ["starting structure from the learned potential PET-MAD, 2 runs (111 to 153 atoms): 36 to 49 s each on 16 vCPUs (AMD EPYC, Intel Xeon).", "r²SCAN+rVV10 relaxation in our DFT code, 2 runs (111 to 153 atoms): 664 to 913 s each on 60 vCPUs (AMD EPYC).", "r²SCAN+rVV10 single point in our DFT code, 2 runs (111 to 153 atoms): 260 to 366 s each on 60 vCPUs (AMD EPYC, Intel Xeon).", "r²SCAN+rVV10 single points on the whole and its two parts in our DFT code, 2 runs (111 to 153 atoms): 103 to 265 s each on 60 vCPUs (AMD EPYC)."]}